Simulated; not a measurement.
{"formula": "Ca3NiMnO6", "space_group": "R-3c", "property": "electronic permittivity and Born charges", "method": {"name": "HSE06 perturbation theory, with the ions held, on the structure from r²SCAN+U (U = 2.4 eV on Ni and 1.7 eV on Mn), in its magnetic order", "program": "dft", "known_error": "In our tests of HSE06 on 15 magnetic insulators, beside four in which it gave no value or didn't finish, the electronic permittivity was typically 6% from the measured one, and no crystal's mean error was much over 10%, except in two compounds of Eu, whose values were 20 and 51% too high."}, "notes": ["The indices and the reflectance, at normal incidence, hold well below the gap and above the vibrations, and the polarisability is by Clausius and Mossotti's relation. A single permittivity is a mean over directions, and the single index and the reflectance follow from the mean electronic permittivity. The principal indices are listed lowest first, and the birefringence is their spread.", "Tensors have x along a and y in the plane of a and b, and a Born tensor is that of the atom at its site's listed position, with a row for each direction of the field.", "The structure's stability wasn't tested in HSE06.", "The remaining notes are on the crystal's structure and ground state.", "In our tests on oxides, the gap in r²SCAN with a U missed measured ones by 0.5 eV on average, and was about as often too wide as too narrow.", "r²SCAN+U can choose the wrong magnetic order, or give one to a crystal that really has none."], "caution": "The crystal's structure or ground state is in some doubt; see the notes after the results.", "values": {"electronic_permittivity": 4.27, "refractive_index": 2.07, "principal_refractive_indices": [2.011, 2.011, 2.174], "birefringence": 0.163, "reflectance_below_the_gap": 0.121, "electronic_polarisability_Å3_per_formula_unit": 15.7, "electronic_permittivity_tensor": [[4.04, 0, 0], [0, 4.04, 0], [0, 0, 4.73]], "born_charges_e": [{"site": "Ca", "mean": 2.57, "tensor": [[2.57, 0, 0], [0, 2.86, 0.37], [0, 0.25, 2.28]]}, {"site": "Ni", "mean": 1.91, "tensor": [[1.22, 0, 0], [0, 1.22, 0], [0, 0, 3.27]]}, {"site": "Mn", "mean": 3.83, "tensor": [[3.38, 0.05, 0], [-0.05, 3.38, 0], [0, 0, 4.75]]}, {"site": "O", "mean": -2.24, "tensor": [[-1.71, 0.51, -0.2], [0.4, -2.54, 0.47], [-0.27, 0.55, -2.48]]}]}, "structure": {"cell": {"a": 9.104, "c": 10.544}, "sites": [["Ca", "18e", 0.362, 0, 0.25], ["Ni", "6a", 0, 0, 0.25], ["Mn", "6b", 0, 0, 0], ["O", "36f", 0.0302, 0.1799, 0.3916]], "relaxed_in": "r²SCAN+U (U = 2.4 eV on Ni and 1.7 eV on Mn)", "starting_structure": "a calculated one from the Materials Project"}, "ground_state": {"method": "r²SCAN+U", "program": "dft", "energy_above_hull_meV_per_atom": 2, "magnetic_order": "ferrimagnetic", "kind_of_order_is_decided_in_this_method": false}, "notes_on_the_results": {"notes": ["The remaining notes are on the crystal's structure and ground state.", "The magnetic order is undecided, since the lowest states are too close to rank with confidence.", "The gap depends on the order: in r²SCAN+U and on the same k-points, another state, with opposed spins and no net moment, has a gap that is 0.09 eV wider."]}, "run_times": {"this_property": ["HSE06 single point (22 atoms, 3×3×3 k-mesh, spin-polarised): 40 s on 16 vCPUs (AMD EPYC).", "HSE06 DFPT permittivity and Born charges with their ground state (22 atoms, 3×3×3 k-mesh, 4×4×4 k-mesh for the field's response in a reduced basis, 2×2×2 k-mesh for the exact exchange in that response, spin-polarised): 56 min on 32 vCPUs (AMD EPYC).", "Together these used 30 vCPU-hours."]}}